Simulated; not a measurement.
{"material": "amorphous Zn₆₄In₁₈Sn₁₈ oxide", "nominal_atomic_percent": {"In": 7.93, "O": 55.95, "Sn": 7.93, "Zn": 28.19}, "how_its_cells_were_made": "The learned potential PET-MAD-S 1.6 cooled 6 melts of about 101 atoms (starting temperature 2500 to 3600 K) at 55 to 80 K/ps, with its pressure corrected to DFT's, to 45% of their starting temperature, and then to 300 K in a few ps. VASP, in r²SCAN+rVV10 without spin, then relaxed each glass's atoms and volume at 0 K. Springs kept the hot anions from pairing. So fast a quench leaves more disorder than a real glass has, and the composition may really crystallise or unmix.", "cell": "Number 4 of 6. One cell's values scatter about the glass's.", "atoms_in_the_cell": {"In": 8, "O": 56, "Sn": 8, "Zn": 28}, "structure": {"method": "A learned potential's quench, last relaxed in r²SCAN+rVV10 by our DFT code.", "cubic_cell_side_angstrom": 10.833, "positions_angstrom": {"In": [[9.6, 6.75, 5.42], [10.74, 10.06, 8.81], [9.8, 4.11, 3.28], [4.77, 3.5, 0.16], [6.59, 3.16, 8.19], [7.19, 9.92, 3.93], [1.71, 5.23, 5.97], [1.22, 9.38, 1.25]], "O": [[10.67, 5.73, 7.03], [2.62, 6.02, 7.66], [8.69, 8.21, 3.9], [8.13, 3.39, 2.02], [10.53, 8.97, 10.6], [6.57, 4.39, 10.26], [10.19, 0.87, 10.58], [3.76, 9.64, 5.05], [2.67, 8.45, 10.79], [9.18, 10.73, 7.7], [9.87, 5.44, 1.56], [3.89, 5.33, 10.43], [8.91, 10.8, 4.87], [8.37, 5.29, 4.47], [7.87, 4.73, 7.63], [7.7, 2.32, 6.35], [6.39, 9.24, 5.77], [5.73, 1.61, 0.69], [0.74, 6.2, 10.15], [2.17, 3.19, 6.6], [0.76, 8.57, 7.54], [6.38, 9.89, 8.49], [10.1, 2.54, 7.89], [0.57, 3.14, 2.11], [2.84, 4.79, 4.12], [0.27, 5.65, 4.29], [3.04, 10.24, 1.99], [4.51, 10.35, 10.57], [9.48, 4.02, 10.12], [5.43, 7.82, 10.59], [5.03, 1.3, 6.76], [3.59, 9.17, 7.66], [6.32, 0.96, 3.6], [8.47, 6.74, 10.25], [7.4, 1.65, 9.32], [10.27, 2.72, 4.86], [5.77, 8.93, 2.64], [0.54, 7.73, 2.23], [2.98, 2.49, 0.78], [7.03, 6.29, 1.61], [5.53, 3.77, 5.56], [1.48, 3.53, 9.43], [1.67, 0.37, 9.12], [5.72, 6.6, 4.54], [10.58, 10.59, 2.18], [0.74, 0.87, 6.53], [8.33, 7.6, 6.84], [3.51, 7.44, 2.53], [4.8, 3.73, 2.43], [7.49, 9.85, 0.52], [2.62, 1.84, 3.78], [4.56, 3.3, 8.68], [2.01, 5.22, 1.64], [5.95, 6.78, 8.04], [2.31, 7.18, 5.12], [1.14, 9.73, 4.61]], "Sn": [[8.16, 4.92, 0.61], [6.4, 0.18, 10.15], [2.66, 3.45, 2.52], [2.16, 8.9, 6.13], [1.8, 6.53, 3.2], [1.24, 2.09, 8.12], [4.35, 8.73, 1.2], [9.49, 1.35, 6.22]], "Zn": [[4.57, 8.12, 4.09], [0.95, 6.8, 8.37], [7.96, 6.55, 8.43], [3.91, 0.88, 1.1], [2.7, 10.76, 3.85], [4.89, 4.87, 4.06], [7.26, 7.9, 0.53], [9.78, 4.47, 8.19], [0.46, 4.38, 0.23], [3.01, 4.6, 8.82], [6.39, 7.24, 6.21], [9.29, 10.25, 0.71], [10.2, 9.64, 3.94], [7.83, 9.54, 7.12], [9.18, 2.16, 9.68], [1.25, 2.09, 5.05], [4.94, 10.29, 6.59], [5.15, 8.4, 8.67], [3.0, 9.87, 9.36], [10.28, 7.08, 0.49], [6.53, 2.39, 2.37], [6.12, 1.79, 5.25], [7.39, 6.71, 3.39], [0.05, 1.52, 1.42], [7.48, 4.23, 5.74], [2.48, 6.47, 0.14], [4.08, 2.95, 6.69], [5.54, 6.0, 9.76]]}}, "density": {"method": "The volume that VASP's r²SCAN+rVV10 gave after the learned potential's quench.", "known_error": "It was 4% from the measured density (root mean square) in 45 oxide glasses and dense films.", "g_per_cm3": 6.0}, "thermal_conductivity": {"method": "Calculated by the harmonic theory of Allen and Feldman, in r²SCAN+rVV10 without spin, by our plane-wave PAW DFT code. That relaxed the cell's atoms again at its volume, to 0.003 eV/Å, and found its force constants by perturbation theory, at 500 eV and Γ. They were interpolated to 4×4×4 wavevectors, with the long-ranged forces of the Born charges. A mode's diffusivity sums its couplings to the others by the heat flux, and we gave that sum's delta function a Gaussian's standard deviation of 0.95 meV, which is four spacings of the lower half of the modes. The modes have Bose–Einstein statistics, and the structure is frozen at every temperature. Anharmonicity, the long free paths of sound waves, any electrons' heat and a film's interfaces are left out.", "known_error": "It usually reads low, and it failed its check on films. For about 55 bulk oxide glasses at room temperature, it gave a median 0.8 of the measured value, and 0.65 to 1.1 for eight in ten. About a quarter of those were measured as diffusivities, which we multiplied by our own heat capacities. For 19 oxide and nitride films the median was 0.8 too, but that range was 0.5 to 1.6, and it predicted the changes between one laboratory's films no better than assuming none. In–Zn and In–Ga–Zn oxides read 0.45 to 0.75, and no oxide of Hf or Zr could be checked. Other temperatures are nearly unchecked, and the cold values can be much lower still, as Si₃N₄'s was at 100 K.", "at_300_k_w_per_m_k": 0.752, "along_x_y_and_z_at_300_k_w_per_m_k": [0.737, 0.767, 0.752], "by_temperature_w_per_m_k": {"100 K": 0.44, "150 K": 0.567, "200 K": 0.653, "250 K": 0.712, "300 K": 0.752, "400 K": 0.801, "500 K": 0.827, "600 K": 0.842}}, "dielectric_response": {"method": "Perturbation theory in r²SCAN+rVV10 by our DFT code, on a shifted 2×2×2 mesh, with the ions' part from the harmonic modes at Γ. One soft mode can dominate that part in a cell.", "known_error": "These weren't themselves checked against measurements. In 356 oxide cells both constants were a median 2% above those of a method in VASP, whose static constant erred by about 25% against measured oxides. That one was 1.6 to 1.8 times too high for five of nine films with much La or Zr, and only 0.4 to 0.6 of the four highest measured constants, those of Nb₂O₅, SrTa₂O₆, LaLuO₃ and a bismuth borate.", "electronic_dielectric_constant": 4.35, "static_dielectric_constant": 13.3, "mean_born_charges_e": {"In": 3.21, "O": -2.07, "Sn": 3.92, "Zn": 2.1}}, "run_times": ["r²SCAN+rVV10 relaxation, perturbation theory with a field and Allen–Feldman sums in our DFT code (100 atoms): 718 s on 16 vCPUs (AMD EPYC)."]}